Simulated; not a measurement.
{"formula": "AgAu2Zn5", "space_group": "I4/mmm", "property": "orbital make-up of the electronic states", "method": {"name": "r²SCAN, with Löwdin's projections of the states", "program": "our DFT code", "known_error": "In our tests on 61 crystals, our DFT code and VASP agreed within 0.05 eV on a centre and 1 point on a share nine times in ten, but another choice of orbitals often changes a share by 10 to 60% of itself, and typically moves a centre by 0.1 eV, or by 0.3 for an early metal's d and 0.7 for a metal's p."}, "notes": ["Our DFT code projects the states on free atoms' orbitals, made orthogonal by Löwdin's method, and our own script averages over energy, so counts and shares are approximate.", "A shell's centre is the mean energy of the middle 80% of its filled states, over all its element's atoms, and its marks are the means around their 10% and 90% points. Its count includes its share of the bonds, so a formally empty shell has one too.", "In our tests against measurement (in arXiv:1505.05245 and arXiv:2007.11150), r²SCAN put the d states of Zn and Cd 1.6 to 3.2 eV too high.", "Energies are from the Fermi level, and states are counted down to −12 eV, or −17 for Zn 3d. A shell may have gaps between its marks, so its centre is a mean and needn't be a level. Weight in a distant band can pull a mark far out, and the centre too.", "Densities of states are of both spins, and are converged to about 5%, except beside narrow peaks and in dips. Those at the Fermi level are averaged over about 0.1 eV, so beside a steep edge they take in its tail.", "These states are calculated without spin–orbit coupling, which would split Au 5d."], "caution": "Some of these results are doubtful; see the notes after them.", "values": {"filled_shells": {"Ag 4d": {"electrons_per_atom": 9.9, "centre_eV": -5.58, "lower_mark_eV": -7.1, "upper_mark_eV": -4.5}, "Au 5d": {"electrons_per_atom": 9.8, "centre_eV": -5.28, "lower_mark_eV": -7.3, "upper_mark_eV": -3.9}, "Zn 3d": {"electrons_per_atom": 10.0, "centre_eV": -7.99, "lower_mark_eV": -8.5, "upper_mark_eV": -7.2}}, "states_at_the_fermi_level_per_eV_per_atom": 0.23, "mean_states_per_eV_per_atom_in_ranges_from_the_fermi_level": {"−1.5 to 0 eV": 0.25, "−0.3 to 0 eV": 0.23, "0 to 0.3 eV": 0.24, "0 to 1.5 eV": 0.22}, "shares_at_the_fermi_level_percent": {"Au 5d": 5, "Ag 4d": 2, "Zn 3d": 1, "the rest": 91}, "states_at_the_fermi_level_per_eV_per_atom_of_its_element": {"Ag 4d": 0.04, "Au 5d": 0.046, "Zn 3d": 0.005}}, "structure": {"cell": {"a": 4.585, "c": 11.627}, "sites": [["Ag", "2a", 0, 0, 0], ["Au", "4e", 0, 0, 0.2561], ["Zn", "2b", 0, 0, 0.5], ["Zn", "8g", 0, 0.5, 0.124]], "relaxed_in": "r²SCAN", "starting_structure": "a calculated one from the Alexandria database"}, "ground_state": {"method": "r²SCAN", "program": "our DFT code", "energy_above_hull_meV_per_atom": 56, "magnetic_order": "none"}, "notes_on_the_results": {"notes": ["Within 1.5 eV of the Fermi level the density of states, per eV and atom and averaged over about 0.1 eV, is highest (0.27) at the lower end of that range. Within 1.5 eV of the Fermi level it is lowest (0.17) at +1.05 eV.", "The rest of the states lies in shells that aren't named, such as most elements' outer s, or in no orbital, as between the atoms. At the Fermi level it is so large that the named shells are a poor description. Most metals' empty p shells aren't projected on, so their neighbours' counts and shares take in part of that weight.", "The remaining notes are on the crystal's structure and ground state.", "The crystal's relaxation moved far from the starting structure."]}, "run_times": {"this_property": ["Our DFT code, r²SCAN single point with density of states (8 atoms, 8×8×8 k-mesh, 16×16×16 k-mesh for the density of states): 20 s on 16 vCPUs (Intel Xeon)."]}}